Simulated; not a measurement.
{"formula": "Ti2VTe4", "space_group": "C2/m", "property": "band gap", "method": {"name": "HSE06, without phonons or spin–orbit coupling", "program": "dft", "known_error": "In our tests on 44 magnetic insulators of 3d metals, HSE06 missed the measured gap, mostly an edge of absorption, by 0.7 eV on average, and was usually too wide."}, "notes": ["The least direct gap is taken within one spin.", "Spin–orbit coupling, which is left out, may narrow or close this gap.", "In our tests on 257 tellurides, it took 0.2 eV off the gap in the median, and up to 0.6.", "HSE06's band edges were sought on its k-mesh, at points where the ground state's bands lie at or near their edges, and where its own levels pointed to a narrower gap. So a place that symmetry doesn't fix is usually taken from those bands, and is only rough.", "HSE06 can open a false gap in a magnetic chalcogenide, pnictide or intermetallic compound of V, Cr, Fe, Co or Ni that is really a metal, or make a real gap far too wide: in one of our tests three times the measured one.", "HSE06 with spin–orbit coupling isn't set up here for magnets.", "Coordinates of k are in the reciprocal axes of the conventional cell.", "The remaining notes are on the crystal's structure and ground state.", "r²SCAN+rVV10 can give a metal moments that are too large, or that the real one lacks, and can choose the wrong order."], "caution": "Some of these results are doubtful; see the notes after them.", "values": {"band_gap_eV": 0.05, "gap_type": "indirect", "valence_top_at": "Γ", "conduction_bottom_at": "zone-boundary point k = (1, 0, 0)", "least_direct_gap_eV": 0.32, "least_direct_gap_at": "near k = (0.12, 0, 0.02)", "band_gap_with_spin_orbit_eV": null}, "structure": {"cell": {"a": 14.408, "b": 3.896, "c": 6.887, "beta": 117.52}, "sites": [["Ti", "4i", 0.2519, 0, 0.295], ["V", "2a", 0, 0, 0], ["Te", "4i", 0.1095, 0, 0.4518], ["Te", "4i", 0.3654, 0, 0.0297]], "relaxed_in": "r²SCAN+rVV10", "starting_structure": "a calculated one from the Materials Project"}, "ground_state": {"method": "r²SCAN+rVV10", "program": "dft", "energy_above_hull_meV_per_atom": 0, "band_gap_eV": 0.0, "band_gap_with_spin_orbit_eV": 0.0, "magnetic_order": "ferrimagnetic"}, "notes_on_the_results": {"notes": ["Both edges belong to the minority spin.", "HSE06's state is the lower of two that were found with the d or f orbitals filled differently, by 8 meV per atom.", "The remaining notes are on the crystal's structure and ground state.", "Learned potentials relaxed some other structures of this formula and put them higher, and DFT didn't calculate them, so one may still be lower."]}, "run_times": {"this_property": ["HSE06 single point with band energies, 6 runs (7 atoms, 108 k-points, spin-polarised): from 84 s to 1.9 min (both of those: bands at 15 k-points) on 16 vCPUs (AMD EPYC), summing to 10 min.", "PBEsol+U single point, 6 runs (7 atoms, 16 k-points, spin-polarised): 8 to 11 s each on 4 vCPUs (AMD EPYC), summing to 53 s.", "PBEsol+U search for the lowest filling of the orbitals (7 atoms, 16 k-points, spin-polarised, light settings): 1.9 min on 4 vCPUs (AMD EPYC).", "Together these used 2.9 vCPU-hours."]}}